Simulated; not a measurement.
{"formula": "FePd2Cu", "space_group": "I4/mmm", "property": "relaxed structure and formation energy", "method": {"name": "r²SCAN", "program": "dft", "known_error": "On magnetic metals in our tests, it missed measured formation enthalpies by 0.08 eV per atom and volumes by 2% on average. Its competing phases and elements may have used any of our builds. Put on one zero, their energies agreed within 0.13 meV per atom in nine of ten, but about one magnetic run in fifty ended in another state."}, "notes": ["A learned potential took the relaxation's first steps, and DFT finished it. No distortion of lower symmetry was looked for, except any that an order of spins or orbitals brings, so the crystal may be unstable against one.", "The hull is built from a list of measured and predicted phases of these elements, in the same method. Most of those were relaxed by a learned potential and then loosely by DFT, which in a few left the potential's cell as it was.", "In our tests the cohesive energies of 22 transition metals missed by 0.4 eV per atom on average, and a compound carries its elements' errors in proportion.", "The states at the Fermi level are averaged over about 0.1 eV.", "The formation energy is relative to ferromagnetic bcc Fe, fcc Pd (ferromagnetic in r²SCAN, unlike the real metal; the moments lower that metal by about 10 meV per Pd atom) and fcc Cu.", "r²SCAN puts the magnetic metals Cr, Fe and Co too low in energy beside many of their compounds, so one that has been made can seem unstable, most of all where that element is among its competing phases. In our tests, the formation energies of CoSb, Co₂P, Zr₂Co, HfCo₂, FeGe, FeSi and Cr₃Si lay about 0.1 to 0.2 eV per atom above measured ones, but those of Pt's alloys with Cr or Fe (CrPt₃, FePt, FePt₃ and Fe₃Pt) lay about as far below.", "r²SCAN can give a metal moments that are too large, or that the real one lacks, and can choose the wrong order."], "values": {"formation_energy_eV_per_atom": -0.166, "energy_above_hull_meV_per_atom": 0, "cohesive_energy_eV_per_atom": 4.36, "band_gap_eV": 0.0, "states_at_fermi_level_per_eV_per_atom": 0.4, "unenhanced_sommerfeld_coefficient_mJ_per_K2_per_mol_of_atoms": 0.94, "density_g_per_cm3": 10.22, "volume_Å3_per_atom": 13.5, "magnetic_order": "ferromagnetic", "kind_of_order_is_decided_in_this_method": true, "net_moment_μB_per_formula_unit": 3.94, "dimensions_of_bonding": 3, "is_polar": false, "nearest_neighbours_Å": {"Fe–Pd": 2.63, "Pd–Cu": 2.63}, "neighbours": {"Fe": "8 Pd at 2.63 Å and 4 Cu at 2.79 Å [cuboctahedron]", "Pd": "4 Fe at 2.63 Å, 4 Cu at 2.63 Å and 4 Pd at 2.79 Å [cuboctahedron]", "Cu": "8 Pd at 2.63 Å and 4 Fe at 2.79 Å [cuboctahedron]"}, "shortest_distances_of_other_pairs_Å": {"Fe–Fe": 3.94, "Cu–Cu": 3.94}, "lowest_mixture_of_other_formulas": [{"formula": "FePd4Cu3", "space_group": "P4/mmm", "share_of_atoms": 0.667, "formation_energy_eV_per_atom": -0.161, "structure_is_from": "Alexandria"}, {"formula": "FePd2", "space_group": "I4/mmm", "share_of_atoms": 0.2, "formation_energy_eV_per_atom": -0.161, "structure_is_from": "Alexandria"}, {"formula": "Fe3Pd", "space_group": "P4/nmm", "share_of_atoms": 0.133, "formation_energy_eV_per_atom": -0.07, "structure_is_from": "our own calculations"}], "energy_above_that_mixture_meV_per_atom": -17}, "structure": {"cell": {"a": 3.943, "c": 6.946}, "sites": [["Fe", "2a", 0, 0, 0], ["Pd", "4d", 0, 0.5, 0.25], ["Cu", "2b", 0, 0, 0.5]], "relaxed_in": "r²SCAN", "before_relaxation": {"source": "a guess, made by putting other elements into another crystal's structure, and relaxing or resizing it with learned potentials", "space_group": "I4/mmm", "cell": {"a": 3.911, "c": 7.074}, "sites": [["Fe", "2a", 0, 0, 0], ["Pd", "4d", 0, 0.5, 0.25], ["Cu", "2b", 0, 0, 0.5]]}}, "notes_on_the_results": {"notes": ["Another structure of this formula, one built by analogy with a form of MnPd₂Cu, in space group Fm-3m, lies 22 meV per atom above the crystal.", "The relaxed crystal is itself among the listed phases, one built by analogy with a form of FePt₂Cu."]}, "run_times": {"relaxation_and_ground_state": ["The learned potential PET-OMat, first guess at the structure, which DFT may not use (4 atoms): 12 s on 4 vCPUs (AMD EPYC).", "r²SCAN single point, 13 runs: from 7 s (4 atoms, 200 k-points, spin-polarised) to 34 s (16 atoms, 200 k-points, spin-polarised, light settings) on 4 vCPUs (AMD EPYC), summing to 3.3 min.", "r²SCAN single point, 2 runs (16 atoms, spin-polarised, light settings): 16 s (256 k-points) and 21 s (216 k-points) on 16 vCPUs (AMD EPYC).", "r²SCAN relaxation (4 atoms, 800 k-points, spin-polarised, 4 steps): 17 s on 4 vCPUs (AMD EPYC).", "r²SCAN relaxation, 2 runs (spin-polarised, 6 steps): 14 s (8 atoms, 384 k-points) and 19 s (4 atoms, 3,888 k-points) on 16 vCPUs (AMD EPYC).", "r²SCAN single point with band energies (4 atoms, 3,888 k-points, bands at 336 k-points, spin-polarised): 14 s on 16 vCPUs (AMD EPYC).", "Together these used 38 vCPU-minutes."]}}